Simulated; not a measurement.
{"material": "amorphous Ta₆₈Al₁₆Zr₁₆ oxide", "nominal_atomic_percent": {"Al": 4.91, "O": 69.33, "Ta": 20.86, "Zr": 4.91}, "how_its_cells_were_made": "The learned potential PET-MAD-S 1.6 cooled 6 melts of about 101 atoms (starting temperature 4100 to 4400 K) at 90 to 98 K/ps, with its pressure corrected to DFT's, to 45% of their starting temperature, and then to 300 K in a few ps. VASP, in r²SCAN+rVV10 without spin, then relaxed each glass's atoms and volume at 0 K. Springs kept the hot anions from pairing. So fast a quench leaves more disorder than a real glass has, and the composition may really crystallise or unmix.", "cells": 6, "density": {"method": "The volume that VASP's r²SCAN+rVV10 gave after the learned potential's quench.", "known_error": "It was 4% from the measured density (root mean square) in 45 oxide glasses and dense films.", "g_per_cm3": 6.98}, "thermal_conductivity": {"method": "Calculated by the harmonic theory of Allen and Feldman, in r²SCAN+rVV10 without spin, by our plane-wave PAW DFT code. That relaxed each cell's atoms again at its volume, to 0.003 eV/Å, and found its force constants by perturbation theory, at 500 eV and Γ. They were interpolated to 4×4×4 wavevectors, with the long-ranged forces of the Born charges. A mode's diffusivity sums its couplings to the others by the heat flux, and we gave that sum's delta function a Gaussian's standard deviation of 1.1 to 1.2 meV, which is four spacings of the lower half of the modes. The modes have Bose–Einstein statistics, and the structure is frozen at every temperature. Anharmonicity, the long free paths of sound waves, any electrons' heat and a film's interfaces are left out.", "known_error": "It usually reads low, and it failed its check on films. For about 55 bulk oxide glasses at room temperature, it gave a median 0.8 of the measured value, and 0.65 to 1.1 for eight in ten. About a quarter of those were measured as diffusivities, which we multiplied by our own heat capacities. For 19 oxide and nitride films the median was 0.8 too, but that range was 0.5 to 1.6, and it predicted the changes between one laboratory's films no better than assuming none. In–Zn and In–Ga–Zn oxides read 0.45 to 0.75, and no oxide of Hf or Zr could be checked. Other temperatures are nearly unchecked, and the cold values can be much lower still, as Si₃N₄'s was at 100 K.", "numerical_tests": "In tests on three to fourteen oxide cells each, other k-points, a higher cutoff or HSE06 moved the value at 300 K by under 2%. Twice the atoms moved Al₂O₃'s by 2%, and SiO₂'s by −1 ± 8%. VASP's force constants, with our own sum, agreed within 3% in two cells.", "cautions": ["Some of these results are doubtful; see the notes after them."], "at_300_k_w_per_m_k": 0.758, "its_standard_error_over_the_cells": 0.02, "by_cell_at_300_k_w_per_m_k": {"1": 0.708, "2": 0.815, "3": 0.774, "4": 0.71, "5": 0.798, "6": 0.74}, "thermal_diffusivity_at_300_k_mm2_per_s": 0.327, "by_temperature_w_per_m_k": {"100 K": 0.377, "150 K": 0.519, "200 K": 0.623, "250 K": 0.7, "300 K": 0.758, "400 K": 0.833, "500 K": 0.877, "600 K": 0.904}, "notes_on_the_results": {"cautions": ["In cells 2, 3 and 5, some interpolated modes away from Γ are imaginary, and are left out."]}}, "minimum_thermal_conductivity": {"method": "Cahill and Pohl's formula, for comparison, with the speeds of sound from Voigt's averages of VASP's r²SCAN+rVV10 elastic constants. For those a learned potential proposed how the ions follow a strain.", "known_error": "For about 75 oxides and nitrides, the value at 300 K was a median 1.0 times the measured one, and 0.7 to 1.6 for eight in ten. Such cells' Young's moduli average about a fifth under the measured ones, so the speeds are probably a tenth low.", "longitudinal_and_transverse_speeds_km_per_s": [4.56, 2.49], "at_300_k_w_per_m_k": 0.88, "at_high_temperature_w_per_m_k": 0.96}, "thermodynamics": {"method": "Our harmonic sums over the same r²SCAN+rVV10 modes of our DFT code, at constant volume.", "known_error": "They weren't checked against measurements. They leave out anharmonicity, expansion, the glass transition and the configurational entropy.", "heat_capacity_j_per_g_k": {"100 K": 0.136, "150 K": 0.204, "200 K": 0.258, "250 K": 0.3, "300 K": 0.332, "400 K": 0.374, "500 K": 0.399, "600 K": 0.414}, "vibrational_entropy_at_300_k_j_per_k_and_mole_of_atoms": 19.0, "zero_point_energy_mev_per_atom": 74.2}, "vibrations": {"method": "Our sums over the same harmonic r²SCAN+rVV10 modes and Allen–Feldman diffusivities of our DFT code, with the cells pooled. A participation ratio is 1 where all atoms share a mode's energy equally.", "known_error": "They weren't checked against measurements. In four cells of various glasses, VASP's wavenumbers agreed within about 5 cm⁻¹ (root mean square). So small a cell describes the lowest band poorly, and overstates a localised mode's participation ratio.", "columns": ["per cent of the modes", "their mean diffusivity in mm²/s", "per cent of the conductivity at 300 K", "their mean participation ratio at Γ", "per cent of the infrared intensity at Γ, by the Born charges of every cell"], "by_wavenumber_per_cm": {"0 to 100": [9.4, 0.539, 21.1, 0.23, 0.7], "100 to 200": [16.6, 0.368, 24.7, 0.33, 4.1], "200 to 300": [16.0, 0.311, 18.6, 0.39, 12.2], "300 to 400": [14.1, 0.295, 14.0, 0.38, 16.1], "400 to 500": [12.1, 0.23, 8.1, 0.3, 13.5], "500 to 600": [9.5, 0.209, 4.8, 0.22, 15.4], "600 to 700": [8.0, 0.255, 4.0, 0.21, 19.1], "700 to 800": [5.6, 0.278, 2.5, 0.21, 9.3], "800 to 900": [4.3, 0.276, 1.5, 0.18, 4.6], "900 to 1000": [3.9, 0.202, 0.8, 0.12, 4.7], "1000 to 1100": [0.6, 0.068, 0.0, 0.05, 0.2]}}, "dielectric_response": {"method": "Perturbation theory in r²SCAN+rVV10 by our DFT code, on a shifted 2×2×2 mesh, with the ions' part from the harmonic modes at Γ. One soft mode can dominate that part in a cell, so these are medians over every cell.", "known_error": "These weren't themselves checked against measurements. In 356 oxide cells both constants were a median 2% above those of a method in VASP, whose static constant erred by about 25% against measured oxides. That one was 1.6 to 1.8 times too high for five of nine films with much La or Zr, and only 0.4 to 0.6 of the four highest measured constants, those of Nb₂O₅, SrTa₂O₆, LaLuO₃ and a bismuth borate.", "electronic_dielectric_constant": 4.19, "static_dielectric_constant": 17.8, "mean_born_charges_e": {"Al": 3.29, "O": -2.4, "Ta": 5.95, "Zr": 5.3}}, "run_times": ["r²SCAN+rVV10 relaxation, perturbation theory with a field and Allen–Feldman sums in our DFT code, 6 runs (101 atoms): 373 to 662 s each on 16 vCPUs (AMD EPYC)."]}